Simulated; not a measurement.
{"formula": "Y3Rh2", "space_group": "P-3m1", "property": "Bader charges", "method": {"name": "r²SCAN, with Bader's analysis of the density", "program": "our DFT code", "known_error": "In our tests on over 100 crystals, our DFT code's and VASP's mean charges of an element differed by 0.01 e in the median, and by about 0.3 e at most, in perchlorates, where our DFT code's match a calculation with all the electrons."}, "notes": ["A Bader charge is not an oxidation state: in a salt it's usually smaller, and in an alloy it also counts how the atoms share the space.", "Our own script averages the atoms' charges, and gives any maximum of the density on a bond between two like atoms of a non-metal or metalloid to those atoms.", "Electrons between the atoms, as in an electride, count as an atom's unless the density has a maximum there."], "caution": "The crystal's structure or ground state is in some doubt; see the notes after the results.", "values": {"mean_charges_e": {"Y": 1.49, "Rh": -2.24}, "mean_basin_volumes_Å3": {"Y": 17.4, "Rh": 33.0}}, "structure": {"cell": {"a": 4.741, "c": 6.067}, "sites": [["Y", "1a", 0, 0, 0], ["Y", "2d", "1/3", "2/3", 0.3341], ["Rh", "2d", "1/3", "2/3", 0.8348]], "relaxed_in": "r²SCAN", "starting_structure": "a calculated one from the Alexandria database"}, "ground_state": {"method": "r²SCAN", "program": "our DFT code", "energy_above_hull_meV_per_atom": 39, "magnetic_order": "none"}, "notes_on_the_results": {"notes": ["The remaining notes are on the crystal's structure and ground state.", "Another structure of this formula, one built by analogy with a form of Sm₃Rh₂, in space group R-3, lies 32 meV per atom below the crystal.", "Another structure of this formula, one from the Materials Project in space group I4/mcm, lies 29 meV per atom below the crystal."]}, "run_times": {"this_property": ["Our DFT code, r²SCAN single point with Bader charges (5 atoms, 864 k-points): 20 s on 4 vCPUs (Intel Xeon)."]}}